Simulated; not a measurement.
{"formula": "K2Zn2Be2Si3O11", "space_group": "Imma", "property": "Bader charges", "method": {"name": "r²SCAN, with Bader's analysis of the density", "program": "our DFT code", "known_error": "In our tests on over 100 crystals, our DFT code's and VASP's mean charges of an element differed by 0.01 e in the median, and by about 0.3 e at most, in perchlorates, where our DFT code's match a calculation with all the electrons."}, "notes": ["Sites are numbered by element in the order of the structure's list, and are given only where an element's atoms differ by 0.05 e or more.", "A Bader charge is not an oxidation state: in a salt it's usually smaller, and in an alloy it also counts how the atoms share the space.", "Our own script averages the atoms' charges, and gives any maximum of the density on a bond between two like atoms of a non-metal or metalloid to those atoms.", "The remaining notes are on the crystal's structure and ground state.", "The gap in r²SCAN is typically 20 to 30% too narrow, by our tests."], "structure": {"cell": {"a": 6.754, "b": 9.63, "c": 14.974}, "sites": [["K", "4e", 0, 0.25, 0.0507], ["K", "4e", 0, 0.25, 0.6377], ["Zn", "8g", 0.25, 0.0995, 0.25], ["Be", "8f", 0.3255, 0, 0], ["Si", "4e", 0, 0.25, 0.4022], ["Si", "8h", 0, 0.0901, 0.8657], ["O", "4e", 0, 0.25, 0.8259], ["O", "8h", 0, 0.0092, 0.2243], ["O", "8h", 0, 0.1115, 0.464], ["O", "8i", 0.1974, 0.25, 0.3391], ["O", "16j", 0.1995, 0.0652, 0.9209]], "relaxed_in": "r²SCAN", "starting_structure": "a measured one from the Crystallography Open Database"}, "values": {"mean_charges_e": {"K": 0.87, "Zn": 1.36, "Be": 1.77, "Si": 3.32, "O": -1.63}, "charges_of_unlike_sites_e": {"O1": -1.7, "O2": -1.5, "O3": -1.71, "O4": -1.53, "O5": -1.69}, "mean_basin_volumes_Å3": {"K": 18.7, "Zn": 10.6, "Be": 1.4, "Si": 2.8, "O": 15.8}}, "ground_state": {"method": "r²SCAN", "program": "our DFT code", "energy_above_hull_meV_per_atom": 0, "magnetic_order": "none"}, "run_times": {"this_property": ["Our DFT code, r²SCAN single point with Bader charges (40 atoms, 96 k-points): 26 s on 16 vCPUs (AMD EPYC)."]}}